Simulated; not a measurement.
{"formula": "BaTiTeO6", "space_group": "P-31c", "property": "dielectric response", "method": {"name": "r²SCAN perturbation theory, at 0 K", "program": "dft", "known_error": "In our tests against measurements, in r²SCAN, electronic permittivities under 5, in transition metals' compounds, were typically 10% off (4 crystals), and static ones under 20 were 4% off (85, mostly measured at room temperature)."}, "notes": ["The indices and the reflectance, at normal incidence, hold well below the gap and above the vibrations, and the polarisability is by Clausius and Mossotti's relation. A single permittivity is a mean over directions, and the single index and the reflectance follow from the mean electronic permittivity. The principal indices are listed lowest first, and the birefringence is their spread.", "Tensors have x along a and y in the plane of a and b, and a Born tensor is that of the atom at its site's listed position, with a row for each direction of the field.", "The listed frequencies are harmonic, at Γ and transverse, with each degenerate set given once. Stability away from Γ wasn't calculated.", "The values leave out spin–orbit coupling.", "The remaining notes are on the crystal's structure and ground state.", "In a wide-gap oxide of Ti, V, Nb, Ta, Mo or W, the gap in r²SCAN is typically 0 to 15% below the measured edge of absorption, by our tests."], "values": {"static_permittivity": 12.8, "electronic_permittivity": 3.7, "ionic_permittivity": 9.13, "refractive_index": 1.92, "principal_refractive_indices": [1.753, 2.004, 2.004], "birefringence": 0.251, "reflectance_below_the_gap": 0.1, "electronic_polarisability_Å3_per_formula_unit": 15.4, "static_permittivity_tensor": [[14.4, 0, 0], [0, 14.4, 0], [0, 0, 9.65]], "electronic_permittivity_tensor": [[4.02, 0, 0], [0, 4.02, 0], [0, 0, 3.07]], "born_charges_e": [{"site": "Ba", "mean": 2.89, "tensor": [[2.53, 0.04, 0], [-0.04, 2.53, 0], [0, 0, 3.6]]}, {"site": "Ti", "mean": 4.65, "tensor": [[5.54, 0, 0], [0, 5.54, 0], [0, 0, 2.87]]}, {"site": "Te", "mean": 4.91, "tensor": [[5.96, 0, 0], [0, 5.96, 0], [0, 0, 2.79]]}, {"site": "O", "mean": -2.07, "tensor": [[-2.92, -0.57, 0.49], [-0.48, -1.76, -0.25], [0.4, -0.36, -1.54]]}], "infrared_active_frequencies_cm-1": [75, 93, 103, 148, 185, 242, 317, 365, 423, 487, 551, 561, 618, 668], "permittivity_that_each_adds": [0.0, 1.94, 1.68, 0.03, 0.16, 0.08, 2.08, 0.34, 1.35, 0.86, 0.2, 0.14, 0.2, 0.07], "other_optical_frequencies_cm-1": [61, 97, 142, 146, 196, 250, 261, 273, 321, 365, 432, 490, 571, 571, 661, 662, 674, 693, 693, 704], "highest_polar_longitudinal_frequency_cm-1": 723}, "structure": {"cell": {"a": 5.233, "c": 11.494}, "sites": [["Ba", "2b", 0, 0, 0], ["Ti", "2c", "1/3", "2/3", 0.25], ["Te", "2d", "2/3", "1/3", 0.25], ["O", "12i", 0.0058, 0.3938, 0.6548]], "relaxed_in": "r²SCAN", "starting_structure": "a calculated one from the Alexandria database"}, "ground_state": {"method": "r²SCAN", "program": "dft", "energy_above_hull_meV_per_atom": 0, "magnetic_order": "none"}, "notes_on_the_results": {"notes": ["Of the 9.13 that the ions add to the mean permittivity, 2.08 comes from the vibration at 317 cm⁻¹ (kinetic energy 80% O and 13% Te), 1.94 from that at 93 cm⁻¹ (66% Ba, 16% Te and 13% O) and 1.68 from that at 103 cm⁻¹ (49% Ba, 28% Te and 21% O). The polar vibrations' mean frequency, weighted by what each adds and taken over inverse squares, is 146 cm⁻¹.", "The lowest optical vibration's kinetic energy is 47% Te, 35% O and 17% Ti, and the highest one's 71% O, 15% Te and 14% Ti.", "The structure's symmetry forbids piezoelectricity."]}, "run_times": {"this_property": ["r²SCAN DFPT Γ-point phonons, permittivity and Born charges with their ground state (18 atoms, 48 k-points, further k-points of its own for the field's response): 24 s on 16 vCPUs (AMD EPYC)."]}}